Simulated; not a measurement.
{"formula": "CoBPO4(OH)2", "space_group": "P3_121", "property": "electronic permittivity and Born charges", "method": {"name": "HSE06 perturbation theory, with the ions held, on the structure from r²SCAN+U (U = 2.3 eV on Co), in its magnetic order", "program": "dft", "known_error": "In our tests of HSE06 on 15 magnetic insulators, beside four in which it gave no value or didn't finish, the electronic permittivity was typically 6% from the measured one, and no crystal's mean error was much over 10%, except in two compounds of Eu, whose values were 20 and 51% too high, but no tested crystal was molecular or hydrogen-bonded."}, "notes": ["The indices and the reflectance, at normal incidence, hold well below the gap and above the vibrations, and the polarisability is by Clausius and Mossotti's relation. A single permittivity is a mean over directions, and the single index and the reflectance follow from the mean electronic permittivity. The principal indices are listed lowest first, and the birefringence is their spread.", "Tensors have x along a and y in the plane of a and b, and a Born tensor is that of the atom at its site's listed position, with a row for each direction of the field. An element's sites are numbered in the structure's order.", "The structure's stability wasn't tested in HSE06.", "The remaining notes are on the crystal's structure and ground state.", "In our tests on oxides, the gap in r²SCAN with a U missed measured ones by 0.5 eV on average, and was about as often too wide as too narrow.", "r²SCAN+U can choose the wrong magnetic order, or give one to a crystal that really has none."], "caution": "The crystal's structure or ground state is in some doubt; see the notes after the results.", "structure": {"cell": {"a": 7.467, "c": 12.713}, "sites": [["Co", "3a", 0.1346, 0, "1/3"], ["Co", "3b", 0.2387, 0, "5/6"], ["H", "6c", 0.1073, 0.6437, 0.333], ["H", "6c", 0.27, 0.5669, 0.0776], ["B", "6c", 0.2586, 0.5675, 0.5421], ["P", "6c", 0.0691, 0.3202, 0.9046], ["O", "6c", 0.0247, 0.2158, 0.3302], ["O", "6c", 0.0765, 0.4732, 0.4716], ["O", "6c", 0.0901, 0.8823, 0.4865], ["O", "6c", 0.1682, 0.7554, 0.2826], ["O", "6c", 0.2142, 0.5514, 0.1483], ["O", "6c", 0.2468, 0.7295, 0.607]], "relaxed_in": "r²SCAN+U (U = 2.3 eV on Co)", "starting_structure": "a measured one from the Crystallography Open Database"}, "values": {"electronic_permittivity": 2.71, "refractive_index": 1.65, "principal_refractive_indices": [1.633, 1.633, 1.668], "birefringence": 0.035, "reflectance_below_the_gap": 0.059, "electronic_polarisability_Å3_per_formula_unit": 8.85, "electronic_permittivity_tensor": [[2.67, 0, 0], [0, 2.67, 0], [0, 0, 2.78]], "born_charges_e": [{"site": "Co1", "mean": 2.27, "tensor": [[2.22, 0, 0], [0, 2.19, 0.07], [0, 0.07, 2.4]]}, {"site": "Co2", "mean": 2.35, "tensor": [[2.55, 0, 0], [0, 2.15, 0.01], [0, -0.01, 2.35]]}, {"site": "H1", "mean": 0.51, "tensor": [[0.4, 0.02, 0.05], [0.01, 0.52, -0.15], [0.02, -0.12, 0.61]]}, {"site": "H2", "mean": 0.59, "tensor": [[0.37, -0.03, -0.06], [-0.03, 0.35, 0.17], [-0.09, 0.09, 1.05]]}, {"site": "B", "mean": 2.6, "tensor": [[2.45, 0, -0.36], [0.08, 2.89, 0.36], [0.08, -0.01, 2.45]]}, {"site": "P", "mean": 3.67, "tensor": [[3.61, -0.19, 0.16], [0.09, 3.68, 0.04], [-0.16, -0.23, 3.72]]}, {"site": "O1", "mean": -1.7, "tensor": [[-1.57, 0.31, 0.42], [0.37, -1.24, -0.23], [0.52, -0.17, -2.3]]}, {"site": "O2", "mean": -1.74, "tensor": [[-1.36, -0.53, -0.4], [-0.58, -2.34, -0.64], [-0.42, -0.54, -1.54]]}, {"site": "O3", "mean": -1.69, "tensor": [[-1.91, -0.26, -0.52], [-0.22, -1.15, -0.03], [-0.55, -0.06, -2.03]]}, {"site": "O4", "mean": -1.32, "tensor": [[-1.47, 0.27, 0.4], [0.22, -1.12, -0.1], [0.47, -0.06, -1.36]]}, {"site": "O5", "mean": -1.43, "tensor": [[-0.95, -0.09, -0.07], [-0.02, -1.93, -0.49], [0.06, -0.35, -1.4]]}, {"site": "O6", "mean": -1.79, "tensor": [[-1.5, 0.87, 0.07], [0.81, -2.3, -0.18], [0.01, -0.14, -1.57]]}]}, "ground_state": {"method": "r²SCAN+U", "program": "dft", "energy_above_hull_meV_per_atom": 0, "magnetic_order": "ferromagnetic", "kind_of_order_is_decided_in_this_method": false}, "notes_on_the_results": {"notes": ["The remaining notes are on the crystal's structure and ground state.", "The magnetic order is undecided, since the lowest states are too close to rank with confidence."]}, "run_times": {"this_property": ["HSE06 single point (66 atoms, 9 k-points, spin-polarised): 5.4 min on 16 vCPUs (AMD EPYC).", "HSE06 DFPT permittivity and Born charges with their ground state (66 atoms, 9 k-points, further k-points of its own for the field's response, spin-polarised): 15 min on 32 vCPUs (Intel Xeon).", "Together these used 9.6 vCPU-hours."]}}